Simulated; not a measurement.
{"formula": "Li2USe3", "space_group": "Cmmm", "property": "magnetic ground state among collinear orders", "method": {"name": "r²SCAN", "program": "dft", "known_error": "On compounds of Ce, Yb and the actinides in our tests, it told rightly whether a magnet has a net moment or is an antiferromagnet in 29 of 41, and gave moments to 30 of 43 that have no magnetic order. Its competing phases and elements may have used any of our builds. Put on one zero, their energies agreed within 0.13 meV per atom in nine of ten, but about one magnetic run in fifty ended in another state."}, "notes": ["The moments are spins alone, and a site's is that within a sphere whose radius is about 0.4 of its atom's shortest bond.", "A label such as Se1 counts that element's sites, in the structure's order.", "The values with spin–orbit coupling rest on a further run, with no atom moved and the spins started along c. All the others leave it out. A small change in an actinide's spin doesn't show that the coupling matters little.", "A partly filled 5f shell has several states in r²SCAN, and a calculation can end in one that is up to 0.1 eV per atom above the lowest, with another gap and another ranking of the magnetic orders.", "The moments on uranium are the spins alone, without the orbital moment, which opposes the spin and is usually as large or larger. The real moments on uranium, and their order, may be quite different, or they may vanish.", "The fillings of the 5f orbitals in these states weren't compared, so some of the difference between them may not be a coupling of the spins.", "r²SCAN puts the filled 5f levels of uranium too high and the empty ones too low, so the real gap may be much wider than r²SCAN's."], "caution": "Some of these results are doubtful; see the notes after them.", "structure": {"cell": {"a": 5.703, "b": 12.466, "c": 4.23}, "sites": [["Li", "4i", 0, 0.1382, 0], ["U", "2c", 0.5, 0, 0.5], ["Se", "2d", 0, 0, 0.5], ["Se", "4i", 0, 0.3501, 0]], "relaxed_in": "r²SCAN", "starting_structure": "a calculated one from the Open Quantum Materials Database"}, "values": {"magnetic_order": "antiferromagnetic", "kind_of_order_is_decided_in_this_method": true, "net_moment_μB_per_formula_unit": 0.0, "site_moments_μB": {"U": [1.99, -1.99], "Se1": [0.04, -0.04, 0.0], "Se2": [0.05, -0.05, 0.0]}, "with_spin_orbit": {"sizes_of_spin_moments_μB": {"U": 1.85}}, "without_it_on_the_same_k_points": {"sizes_of_spin_moments_μB": {"U": 1.97}}, "list_of_orders": [{"order": "parallel spins", "energy_meV_per_magnetic_atom": 0}, {"order": "spins opposed in none of the U–U pairs at 4.23 Å, none at 5.69 Å and all at 6.84 Å", "energy_meV_per_magnetic_atom": 0.4}, {"order": "the ground state's order (spins opposed in half of the U–U pairs at 4.23 Å, half at 5.69 Å and 1/4 at 6.84 Å)", "energy_meV_per_magnetic_atom": 3.1}, {"order": "spins opposed in none of the U–U pairs at 4.23 Å, all at 5.69 Å and half at 6.84 Å", "energy_meV_per_magnetic_atom": 3.7}]}, "ground_state": {"method": "r²SCAN", "program": "dft", "energy_above_hull_meV_per_atom": 21}, "notes_on_the_results": {"notes": ["By their coarse meshes of k-points, the list's energies can be several meV off.", "The crystal lies 21 meV per atom above another structure of this formula, one built by analogy with a form of Li₂US₃, in space group C2/m.", "Spins are opposed in half of the U–U pairs at 4.23 Å and in half at 5.70 Å. The spins form (111) layers 3.3 Å apart, two up and two down. The pairs that Se bridges at over 140° are U–Se–U at 5.70 Å (180°), half opposed.", "This is the lowest state found from eight collinear starts. The list's distances and energies, per U, are from rougher runs with fewer k-points, on the structure relaxed from parallel spins. With the two compared states relaxed and with the full k-points, this state lies 22 meV per U below parallel spins. The list leaves out further states, from +6.4 up.", "In its magnetic order, a distortion strains the crystal by up to 0.3%, which is averaged out in the structure that is given.", "The ground state's band edges weren't searched for again with spin–orbit coupling, so its gap with that may be too wide."]}}